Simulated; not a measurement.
{"formula": "InAs", "space_group": "P6_3mc", "property": "pair of antisites", "of": {"defect": "As and In on each other's sites", "charge": 0}, "method": {"name": "r²SCAN+rVV10 supercell, relaxed in a fixed cell", "program": "dft", "known_error": "It wasn't checked against measurement; in our tests larger cells changed it by up to 0.52 eV, and may change it by more where the two atoms aren't neighbours or leave their sites."}, "notes": ["Two nearby atoms of unlike elements, from among As and In, were exchanged in a supercell of 72 atoms that repeats every 12.9 Å, and all atoms were relaxed in the fixed cell.", "This functional tends to spread electrons that may really be localised, with a distortion and a deep level, and no starting structure was made to localise a single one.", "Only the neutral defect was calculated, though in a crystal with a gap a charged one may cost less."], "caution": "The crystal's structure or ground state is in some doubt; see the notes after the results.", "structure": {"cell": {"a": 4.291, "c": 7.054}, "sites": [["In", "2b", "1/3", "2/3", 0], ["As", "2b", "1/3", "2/3", 0.3743]], "relaxed_in": "r²SCAN+rVV10", "starting_structure": "a calculated one from the Open Quantum Materials Database"}, "values": {"energy_to_exchange_two_nearby_atoms_eV": 2.81}, "ground_state": {"method": "r²SCAN+rVV10", "program": "dft", "energy_above_hull_meV_per_atom": 7, "magnetic_order": "none"}, "notes_on_the_results": {"notes": ["The pair is As–In (2.63 Å), whose exchange takes 2.81 eV.", "The mean distance to the atoms that were nearest to each site goes from 2.63 to 2.70 Å with In on As's site (3 In and 1 As) and from 2.63 to 2.54 Å with As on In's site (1 In and 3 As, which end at 2.50 to 2.65 Å).", "The crystal's gap in r²SCAN+rVV10 is 0.18 eV, and the swap leaves 2.0 electrons in the conduction band or near it. Electrons or holes crowd the band of so small a cell, and an estimate of that, 0.17 eV, has been taken off the energy. Even so, the swap's energy can lie 0.5 eV from a lone one's.", "A learned potential (PET-OMat) gave DFT its first guess, and found no other low minimum by pushing the atoms around this pair, leaving aside any in which it goes back.", "The remaining notes are on the crystal's structure and ground state.", "The crystal lies 7 meV per atom above another structure of this formula, a measured one (COD 1537448) in space group F-43m.", "In r²SCAN+rVV10, a gap as narrow as this crystal's is often half the real one, or less."]}, "run_times": {"this_property": ["The learned potential PET-OMat, relaxations of a supercell with an antisite pair (72 atoms, 1 defect position): 25 s on 16 vCPUs (Intel Xeon).", "r²SCAN+rVV10 relaxation in a fixed cell, 2 runs (72 atoms, 2×2×2 k-mesh): 43 s (5 steps) and 68 s (4 steps) on 16 vCPUs (AMD EPYC).", "r²SCAN+rVV10 single point (72 atoms, 2×2×2 k-mesh, spin-polarised): 5 s on one H100 GPU.", "r²SCAN+rVV10 single point, 2 runs (72 atoms): 2.2 min (2×2×2 k-mesh, spin-polarised) and 2.7 min (3×3×3 k-mesh) on 16 vCPUs (Intel Xeon).", "r²SCAN+rVV10 single point, 2 runs (4 atoms): 5 s (486 k-points) and 9 s (144 k-points) on 4 vCPUs (Intel Xeon).", "Together these used 1.9 vCPU-hours and 5 s of an H100.", "Its runs, timed or not, include those on the perfect crystal."]}}